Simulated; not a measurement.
{"formula": "Nd", "space_group": "P6_3/mmc", "property": "vacancy", "of": {"defect": "Nd vacancy", "site": ["Nd", "2a", 0, 0, 0], "charge": 0}, "method": {"name": "r²SCAN supercell, relaxed in a fixed cell", "program": "our DFT code", "known_error": "In 25 pure metals the vacancy's energy was 0.3 eV from the measured one on average and up to 1.1 eV off; no alloy or metallic compound was checked, and of magnetic compounds only two oxides, whose O vacancies were 0.3 and 0.9 eV too high."}, "notes": ["It is in a supercell of 48 atoms that repeats every 11.9 Å.", "Its cell was run without spin, so no moment was looked for.", "The 4f electrons of Nd are held in the core, so their moments are left out, and their number can't change beside a vacancy.", "An element's sites are numbered in the order in which the structure lists them.", "The remaining notes are on the crystal's structure and ground state.", "Nd is calculated as trivalent, with its 4f electrons held in the core, so their moment and levels are left out. Its PAW file is pslibrary's, regenerated with an added f projector that was set by agreement with VASP."], "structure": {"cell": {"a": 3.714, "c": 11.911}, "sites": [["Nd", "2a", 0, 0, 0], ["Nd", "2c", "1/3", "2/3", 0.25]], "relaxed_in": "r²SCAN", "starting_structure": "a measured one from the Crystallography Open Database"}, "values": {"formation_energy_with_its_atom_put_in_its_element_eV": 1.78, "the_same_with_no_atom_moved_eV": 1.81, "element_as": "double hcp Nd (space group P6_3/mmc)", "change_of_net_moment_without_4f_moments_muB": null}, "ground_state": {"method": "r²SCAN", "program": "our DFT code", "energy_above_hull_meV_per_atom": 0, "magnetic_order_without_4f_moments": "none"}, "notes_on_the_results": {"notes": ["Of the sites that DFT relaxed, the cheapest is Nd1.", "Relaxing moves the nearest atoms: 12 Nd by 0.01 Å outwards on average.", "A learned potential (PET-OMat) gave DFT its first guesses, and found no other low minimum by pushing the atoms around this vacancy. Also relaxed: Nd2, 0.06 eV higher (its largest move is Nd's 0.04 Å)."]}, "run_times": {"this_property": ["The learned potential PET-OMat, relaxations of a supercell with a vacancy (47 atoms, 2 defect positions): 24 s on 16 vCPUs (AMD EPYC).", "Our DFT code, r²SCAN relaxation in a fixed cell, 3 runs (3×3×3 k-mesh): from 31 s (48 atoms, 3 steps) to 56 s (47 atoms, 5 steps) on 16 vCPUs (AMD EPYC), summing to 2.1 min.", "Our DFT code, r²SCAN single point, 2 runs (4 atoms): 6 s (324 k-points) and 11 s (1,500 k-points) on 4 vCPUs (AMD EPYC).", "Our DFT code, r²SCAN single point, 4 runs (47 atoms): from 31 s (3×3×3 k-mesh) to 1.8 min (5×5×5 k-mesh) on 16 vCPUs (AMD EPYC), summing to 4.3 min.", "Together these used 1.8 vCPU-hours.", "Its runs, timed or not, include those on the perfect crystal, but not any shared ones behind its element's energy."]}}